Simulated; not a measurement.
{"formula": "BaAlF6", "space_group": "Fm-3m", "property": "altermagnetism and spin splitting", "method": {"name": "r²SCAN", "program": "dft", "known_error": "Its classing of a given order agreed with a second analysis for all 137 antiferromagnets in our tests, so it is as sure as the calculated order and structure."}, "notes": ["These values belong to the calculated collinear order, which may well not be the real one, and another order would have others.", "The remaining notes are on the crystal's structure and ground state.", "By the formula's charges, its anions' p bands have holes, which r²SCAN tends to spread too far. A real crystal would probably trap those, on single anions or between two, and so have a wider gap.", "r²SCAN can choose the wrong magnetic order, or give one to a crystal that really has none."], "caution": "The crystal's structure or ground state is in some doubt; see the notes after the results.", "values": {"is_altermagnet": false, "largest_spin_moment_within_a_sphere_μB": 0.16}, "structure": {"cell": {"a": 8.781}, "sites": [["Ba", "4a", 0, 0, 0], ["Al", "4b", 0.5, 0.5, 0.5], ["F", "24e", 0.2957, 0, 0]], "relaxed_in": "r²SCAN", "starting_structure": "a calculated one from the Alexandria database"}, "ground_state": {"method": "r²SCAN", "program": "dft", "energy_above_hull_meV_per_atom": 193, "magnetic_order": "antiferromagnetic", "kind_of_order_is_decided_in_this_method": false}, "notes_on_the_results": {"notes": ["In the calculated order, spins are parallel out to 3.59 Å, and opposed in half of the F–F pairs at 3.67 Å and in half at 4.46 Å. The real crystal's pattern can be another.", "It isn't an altermagnet, since a translation takes one spin's atoms to the other's, which makes the two spins' bands the same at every k-point. None of the orders that were searched is one.", "The remaining notes are on the crystal's structure and ground state.", "Another structure of this formula, one from Alexandria in space group R-3m, lies 111 meV per atom below the crystal.", "The magnetic order is undecided, since the lowest states are too close to rank with confidence."]}}